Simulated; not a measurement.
{"formula": "HgC4N2H4Br2", "space_group": "Imma", "property": "electric field gradients and quadrupole couplings", "method": {"name": "r²SCAN+rVV10", "program": "dft", "known_error": "These runs use's own PAW data, which differ from the ground state's."}, "notes": ["The gradients are for atoms at rest. Vzz is the tensor's principal value of largest size. A coupling is the size of eQVzz/h, for the isotope's tabulated quadrupole moment Q (Stone, IAEA, INDC(NDS)-0833, 2021). A site's number counts its element's sites in the structure's order.", "Spin–orbit coupling is left out, which can move the gradients at and beside Hg. In our tests it moved some heavy elements' by next to nothing, and Bi's in Bi₂Se₃ by over half.", "We haven't compared a gradient at Hg with measurement, so the known error doesn't cover it.", "Our tests had no ²H, and no ¹⁴N in a molecule. Where water or a CH₃, NH₃ or NH₄ group turns, a measured coupling is an average, and can be far smaller.", "The remaining notes are on the crystal's structure and ground state.", "Another structure of this formula may hold other molecules, as an isomer does, and then isn't a form of the same compound.", "The gap in r²SCAN+rVV10 is typically 20 to 30% too narrow, by our tests."], "caution": "Some of these results are doubtful; see the notes after them.", "structure": {"cell": {"a": 7.326, "b": 7.582, "c": 13.137}, "sites": [["Hg", "4c", 0.25, 0.25, 0.25], ["C", "8i", 0.094, 0.25, 0.5934], ["C", "8i", 0.182, 0.25, 0.4995], ["N", "8i", 0.0898, 0.25, 0.4125], ["H", "8i", 0.1707, 0.25, 0.0078], ["H", "8i", 0.1723, 0.25, 0.6632], ["Br", "8h", 0, 0.0015, 0.1734]], "relaxed_in": "r²SCAN+rVV10", "starting_structure": "a measured one from the Crystallography Open Database"}, "values": {"sites": {"Hg": {"Vzz_1e21_V_per_m2": -6.06, "asymmetry": 0.82, "Vzz_axis": "towards a neighbouring N", "isotope": "201Hg", "quadrupole_coupling_size_MHz": 56.7, "highest_NQR_line_MHz": 31.3}, "C1": {"Vzz_1e21_V_per_m2": 4.48, "asymmetry": 0.13}, "C2": {"Vzz_1e21_V_per_m2": 3.65, "asymmetry": 0.69}, "N": {"Vzz_1e21_V_per_m2": -8.43, "asymmetry": 0.16, "isotope": "14N", "quadrupole_coupling_size_MHz": 4.16, "highest_NQR_line_MHz": 3.29}, "H1": {"Vzz_1e21_V_per_m2": 2.67, "asymmetry": 0.08, "isotope": "2H", "quadrupole_coupling_size_MHz": 0.184, "highest_NQR_line_MHz": 0.142}, "H2": {"Vzz_1e21_V_per_m2": 2.72, "asymmetry": 0.03, "isotope": "2H", "quadrupole_coupling_size_MHz": 0.188, "highest_NQR_line_MHz": 0.142}, "Br": {"Vzz_1e21_V_per_m2": -19.5, "asymmetry": 0.24, "isotope": "79Br", "quadrupole_coupling_size_MHz": 146, "highest_NQR_line_MHz": 73.6}}}, "ground_state": {"method": "r²SCAN+rVV10", "program": "dft", "energy_above_hull_meV_per_atom": 300, "magnetic_order": "none"}, "notes_on_the_results": {"notes": ["Where the asymmetry is near 1, Vzz's sign and axis say little.", "The remaining notes are on the crystal's structure and ground state.", "Its volume ends 6% smaller than in the measured structure from which it began. The calculation leaves out thermal and zero-point expansion.", "The crystal's relaxation began in space group C2/c with 26 atoms in the primitive cell, and ended within 0.03 Å of the higher symmetry of space group Imma.", "Another structure of this formula, in space group C2/m, lies 50 meV per atom below the crystal."]}, "run_times": {"this_property": ["r²SCAN+rVV10 single point with electric field gradients (26 atoms, 5×5×5 k-mesh): 58 s on 4 vCPUs (Intel Xeon)."]}}